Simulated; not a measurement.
{"formula": "CuCrF5", "space_group": "C2/m", "property": "relaxed structure and formation energy", "method": {"name": "r²SCAN+U (U = 1 eV on Cr)", "program": "dft", "known_error": "On oxides and halides with a U in our tests, it missed measured formation enthalpies by 0.03 eV per atom and volumes by 1% on average. Its competing phases and elements may have used any of our builds. Put on one zero, their energies agreed within 0.13 meV per atom in nine of ten, but about one magnetic run in fifty ended in another state."}, "notes": ["A learned potential took the relaxation's first steps, and DFT finished it. No distortion of lower symmetry was looked for, except any that an order of spins or orbitals brings, so the crystal may be unstable against one.", "The hull is built from a list of measured and predicted phases of these elements, in the same method. Most of those were relaxed by a learned potential and then loosely by DFT, which in a few left the potential's cell as it was.", "The energies of the metals with a U, and of O₂, F₂ and Cl₂, each have a shift that is fitted to measured formation enthalpies.", "In our tests on fluorides of Cr and Co, the method favoured the metal's higher valence by about 0.2 eV per metal atom, which bears on the energy above the hull.", "A label such as F1 counts that element's sites, in the structure's order.", "The formation energy is relative to fcc Cu, Cr's fitted energy and F₂'s fitted energy.", "Its gap is called direct or indirect in the zone of the magnetic cell, which is twice as large as the crystal's primitive cell and folds its bands.", "r²SCAN+U can choose the wrong magnetic order, or give one to a crystal that really has none."], "caution": "Some of these results are doubtful; see the notes after them.", "values": {"formation_energy_eV_per_atom": -2.495, "energy_above_hull_meV_per_atom": 37, "band_gap_eV": 1.69, "gap_is_direct": true, "least_direct_gap_eV": 1.69, "density_g_per_cm3": 3.88, "volume_Å3_per_atom": 12.87, "magnetic_order": "antiferromagnetic", "kind_of_order_is_decided_in_this_method": true, "net_moment_μB_per_formula_unit": 0.0, "dimensions_of_bonding": 3, "is_polar": false, "nearest_neighbours_Å": {"Cu–F": 1.86, "Cr–F": 1.9}, "neighbours": {"Cu": "6 F (2 at 1.86, 2 at 1.91 and 2 at 2.65 Å) [CuF₄ square]", "Cr": "6 F (4 at 1.90 and 2 at 1.91 Å) [CrF₆ octahedron]", "F1": "2 Cr at 1.90 Å (180° apart)", "F2": "1 Cu at 1.86 Å and 1 Cr at 1.90 Å (Cu–F–Cr 180°)", "F3": "1 Cr at 1.91 Å and 2 Cu at 1.91 and 2.65 Å"}, "shortest_distances_of_other_pairs_Å": {"Cu–Cr": 3.46, "Cu–Cu": 3.79, "Cr–Cr": 3.79}, "lowest_mixture_of_other_formulas": [{"formula": "CrF3", "space_group": "R-3c", "share_of_atoms": 0.571, "formation_energy_eV_per_atom": -3.044, "structure_is_from": "the Materials Project"}, {"formula": "CuF2", "space_group": "P2_1/c", "share_of_atoms": 0.429, "formation_energy_eV_per_atom": -1.847, "structure_is_from": "the Materials Project"}], "energy_above_that_mixture_meV_per_atom": 37}, "structure": {"cell": {"a": 6.925, "b": 7.524, "c": 3.792, "beta": 114.24}, "sites": [["Cu", "2a", 0, 0, 0], ["Cr", "2b", 0, 0.5, 0], ["F", "2d", 0, 0.5, 0.5], ["F", "4g", 0, 0.2477, 0], ["F", "4i", 0.1976, 0, 0.7659]], "relaxed_in": "r²SCAN+U (U = 1 eV on Cr)", "before_relaxation": {"source": "a calculated one from the Alexandria database", "space_group": "Immm", "cell": {"a": 3.8, "b": 6.399, "c": 7.594}, "sites": [["Cu", "2a", 0, 0, 0], ["Cr", "2c", 0.5, 0.5, 0], ["F", "2d", 0.5, 0, 0.5], ["F", "4h", 0, 0.3039, 0.5], ["F", "4i", 0, 0, 0.2436]]}}, "notes_on_the_results": {"notes": ["The crystal's relaxation began in space group Immm with 7 atoms in the primitive cell, and didn't keep that symmetry.", "Through its 6 F, Cu shares edges with 2 Cu, and corners with 6 Cr. Through its 6 F, Cr shares corners with 6 Cu and 2 Cr (Cr–F–Cr 180°).", "Another structure of this formula, one from OQMD in space group C2/c, lies 22 meV per atom above the crystal.", "Occupations of the d shells' natural orbitals, out of 1 for each spin, with U = 1 eV on Cr: Cr, majority 0.97 × 2, 0.96, 0.24, 0.23 and minority 0.19, 0.18, 0.09 × 3.", "The crystal has moments on Cu, which has no U, and in our tests on such compounds the gap in r²SCAN+U was typically a third of HSE06's."]}, "run_times": {"relaxation_and_ground_state": ["The learned potential PET-OMat, first guess at the structure, which DFT may not use (7 atoms): 11 s on 4 vCPUs (AMD EPYC).", "r²SCAN+U single point, 8 runs: from 3 s (7 atoms, 256 k-points, light settings) to 12 s (7 atoms, 576 k-points, spin-polarised) on 4 vCPUs (AMD EPYC), summing to 55 s.", "r²SCAN+U single point, 11 runs (spin-polarised): from 5 s (14 atoms, 128 k-points, light settings) to 19 s (28 atoms, 64 k-points, light settings) on 16 vCPUs, summing to 1.9 min.", "r²SCAN+U relaxation, 4 runs (spin-polarised): from 6 s (14 atoms, 45 k-points, 5 steps) to 19 s (14 atoms, 63 k-points, 9 steps) on 16 vCPUs, summing to 47 s.", "r²SCAN+U single point with band energies, 2 runs (14 atoms, 243 k-points, spin-polarised): 11 s (bands at 16 k-points) and 14 s (bands at 110 k-points) on 16 vCPUs (Intel Xeon).", "Together these used 54 vCPU-minutes."]}}